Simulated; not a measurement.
{"formula": "Sr2FeO4", "space_group": "I4/mmm", "property": "magnetic ground state among collinear orders", "method": {"name": "r²SCAN+U (U = 2.5 eV on Fe)", "program": "dft", "known_error": "On oxides and halides with a U in our tests, it told rightly whether a magnet has a net moment or is an antiferromagnet in 158 of 184, missed measured ordered moments by 0.3 μB on average, and gave an order to 10 of 11 that really have none."}, "notes": ["The moments are spins alone, and a site's is that within a sphere whose radius is about 0.4 of its atom's shortest bond.", "A label such as O1 counts that element's sites, in the structure's order.", "The polarisation is averaged over about 0.1 eV."], "caution": "Some of these results are doubtful; see the notes after them.", "values": {"magnetic_order": "ferromagnetic", "kind_of_order_is_decided_in_this_method": false, "net_moment_μB_per_formula_unit": 4.0, "magnetisation_T": 0.5, "site_moments_μB": {"Fe": 3.48, "O1": 0.08}, "spin_polarisation_at_fermi_level_percent": 100, "whole_band_gap_of_the_insulating_spin_eV": 1.52, "list_of_orders": [{"order": "parallel spins", "energy_meV_per_magnetic_atom": 0}, {"order": "spins opposed in none of the Fe–Fe pairs at 3.86 Å and all at 6.79 Å", "energy_meV_per_magnetic_atom": 2.7}, {"order": "spins opposed in 1/4 of the Fe–Fe pairs at 3.86 Å and 1/4 at 6.79 Å", "energy_meV_per_magnetic_atom": 15.4}, {"order": "spins opposed in half of the Fe–Fe pairs at 3.86 Å and half at 6.79 Å", "energy_meV_per_magnetic_atom": 127}, {"order": "spins opposed in all of the Fe–Fe pairs at 3.86 Å and half at 6.79 Å", "energy_meV_per_magnetic_atom": 236}]}, "measured": ["The measured magnetic order is antiferromagnetic, an elliptical cycloid with k = (0.137, 0.137, 0), at 1.8 K, by neutron diffraction, on a powder (Adler et al., Physical Review B, 2022).", "The measured ordered moment of its Fe atoms is 3.5 μB, the largest in a cycloid that falls to 1.9 μB, at 1.8 K, by neutron diffraction, on a powder (Adler et al., Physical Review B, 2022).", "A real order can be non-collinear, or repeat over a longer distance than any of the few arrangements that are calculated.", "An ordered moment that is measured by neutrons includes the orbital part, and in an antiferromagnet is lowered by zero-point fluctuations of the spins, while a calculated one is the spin within a sphere.", "Measured: ordered moment 2.65 μB (for Fe, 1.8 K, neutron powder diffraction)."], "structure": {"cell": {"a": 3.855, "c": 12.431}, "sites": [["Sr", "4e", 0, 0, 0.3571], ["Fe", "2a", 0, 0, 0], ["O", "4c", 0, 0.5, 0], ["O", "4e", 0, 0, 0.1569]], "relaxed_in": "r²SCAN+U (U = 2.5 eV on Fe)", "starting_structure": "a calculated one from the Materials Project"}, "ground_state": {"method": "r²SCAN+U", "program": "dft", "energy_above_hull_meV_per_atom": 0}, "notes_on_the_results": {"notes": ["By their coarse meshes of k-points, the list's energies can be several meV off.", "The magnetic order is undecided, since the lowest states are too close to rank with confidence. One of them has opposed spins and no net moment, and the values are for another. The pairs that O bridges at over 140° are Fe–O–Fe at 3.86 Å (180°).", "This is the lowest state found from six collinear starts. The list's distances and energies, per Fe, are from rougher runs with fewer k-points, on the structure relaxed from parallel spins. With the full k-points, and relaxed only where that promised a gain, the best other state lies 3.3 meV per Fe higher. The list leaves out the state without moments, which lies at +2639.", "The Fe ions lie on a symmetry axis and, by a rough count from the net moment, may have their d level partly filled, and no run started from a Jahn–Teller distortion that alternates from ion to ion. So r²SCAN+U could have missed a gap that needs such a distortion, or an order of the orbitals or charges.", "The electrons with a U may settle in several states, and this is the lowest that a search found in this cell.", "It is a half-metal, with its gap in the minority spin.", "The crystal comes out as a metal with its U, which suits insulators: a U favours moments, and an order of charges or orbitals that would open a gap can be missed."]}}